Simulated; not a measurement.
{"formula": "C24H34N2O12", "space_group": "P-1", "property": "refractive index and optical absorption", "method": {"name": "r²SCAN+rVV10 by independent particles, moved to HSE06's gap, without excitons, local fields, phonons or spin–orbit coupling", "program": "dft", "known_error": "In our tests on three crystals of molecules or rare-gas atoms the refractive index was 6 to 9% too high, partly because their relaxed cells are denser than the measured ones."}, "notes": ["Local fields, which are strong in a molecule or a molecular ion, would lower the index most along its bonds, and can halve the birefringence, though they hardly changed a carbonate's.", "The onsets rest on HSE06's gap, which is too narrow in such crystals, and leave out excitons, which lower a real edge and so take back much of that error, or reverse it. In our two tests, that gap lay 0.3 and 0.4 eV above the measured edge of absorption.", "Coordinates of k are in the reciprocal axes of the conventional cell.", "The remaining notes are on the crystal's structure and ground state.", "In a crystal of molecules, the gap in r²SCAN+rVV10 was typically 35 to 45% narrower than by G₀W₀ in our tests."], "structure": {"cell": {"a": 8.821, "b": 8.892, "c": 9.331, "alpha": 117.63, "beta": 98.14, "gamma": 91.53}, "sites": [["C", "2i", 0.0403, 0.0761, 0.0321], ["C", "2i", 0.0952, 0.1417, 0.9272], ["C", "2i", 0.1477, 0.7204, 0.3069], ["C", "2i", 0.2671, 0.1299, 0.4743], ["C", "2i", 0.2904, 0.2716, 0.4512], ["C", "2i", 0.3003, 0.8247, 0.406], ["C", "2i", 0.3162, 0.5201, 0.8731], ["C", "2i", 0.3251, 0.9768, 0.3788], ["C", "2i", 0.3732, 0.262, 0.3309], ["C", "2i", 0.405, 0.9688, 0.2573], ["C", "2i", 0.4297, 0.1094, 0.2325], ["C", "2i", 0.4293, 0.4604, 0.9648], ["H", "2i", 0.0152, 0.5058, 0.2708], ["H", "2i", 0.0636, 0.1599, 0.1634], ["H", "2i", 0.0522, 0.798, 0.3403], ["H", "2i", 0.1195, 0.6159, 0.4629], ["H", "2i", 0.1249, 0.8252, 0.7118], ["H", "2i", 0.1415, 0.3595, 0.9258], ["H", "2i", 0.1454, 0.6705, 0.1753], ["H", "2i", 0.206, 0.4944, 0.3037], ["H", "2i", 0.2116, 0.681, 0.7295], ["H", "2i", 0.2058, 0.1392, 0.5708], ["H", "2i", 0.2484, 0.3913, 0.5284], ["H", "2i", 0.3002, 0.8673, 0.5363], ["H", "2i", 0.3948, 0.7448, 0.3723], ["H", "2i", 0.3911, 0.3504, 0.9767], ["H", "2i", 0.4512, 0.8511, 0.1818], ["H", "2i", 0.4786, 0.3918, 0.2487], ["H", "2i", 0.4947, 0.1027, 0.1398], ["O", "2i", 0.1126, 0.3096, 1.0009], ["O", "2i", 0.12, 0.0516, 0.7877], ["O", "2i", 0.1231, 0.7011, 0.6654], ["O", "2i", 0.1766, 0.4612, 0.8447], ["O", "2i", 0.3623, 0.6257, 0.8301], ["O", "2i", 0.3942, 0.4037, 0.3122], ["N", "2i", 0.1196, 0.5727, 0.3373]], "relaxed_in": "r²SCAN+rVV10", "starting_structure": "a measured one from the Crystallography Open Database"}, "values": {"refractive_index_at_long_wavelengths": 1.67, "electronic_permittivity": 2.78, "refractive_index_at_589_nm": 1.7, "refractive_index_at_589_nm_by_polarisation": {"at 46° from a": 1.59, "at 52° from a": 1.69, "at 25° from b": 1.81}, "birefringence_at_long_wavelengths": 0.203, "birefringence_at_589_nm": 0.221, "abbe_number": 25, "onset_of_direct_absorption_at_1_per_μm_eV": 3.21, "onset_above_band_gap_eV": 0.15, "onset_of_direct_absorption_at_10_per_μm_eV": 4.87, "direct_absorption_at_589_nm_per_μm": 0, "efficiency_of_an_ideal_solar_cell_0.5_μm_thick_by_direct_absorption_percent": 1.4}, "ground_state": {"method": "r²SCAN+rVV10", "program": "dft", "energy_above_hull_meV_per_atom": 143, "magnetic_order": "none"}, "notes_on_the_results": {"notes": ["Every transition is moved up by 0.88 eV, which makes the least direct gap 3.11 eV, as in HSE06. The band gap in HSE06 is 3.06 eV, and without phonons nothing is absorbed between the two.", "The transition across r²SCAN+rVV10's least direct gap, at a point near k = (0.2, 0.6, −0.38), is forbidden or nearly so: its Kane energy 2|p|²/m is under 0.01 eV. The first transition at that point whose mean Kane energy is 1 eV or more lies 2.05 eV higher.", "Some polarisation reaches 1 per μm at 3.12 eV, and each has done so by 4.74 eV. But they don't all reach it at once until 4.93 eV.", "Up to 10 eV, the mean ε₂, smoothed by 0.1 eV, has 5 peaks, of which the lowest in energy and the most prominent are 4.5 at 5.4 eV, 3.4 at 6.0 eV, 1.8 at 6.7 eV and 1.3 at 8.4 eV.", "Sunlight (AM1.5G) offers 1.6 mA/cm² above the band gap of 3.06 eV, of which a film 500 nm thick on a mirror, with no reflection at its front, absorbs 0.6 by direct transitions. With only the radiative loss of a perfect absorber with that gap, a film's efficiency would be 1.4%."]}, "run_times": {"this_property": ["HSE06 single point with band energies (72 atoms, 18 k-points, bands at 7 k-points): 55 s on 32 vCPUs (Intel Xeon).", "r²SCAN+rVV10 single point with independent-particle optics (72 atoms, 36 k-points, 269 bands, k·p interpolation between the k-points): 1.7 min on 16 vCPUs (Intel Xeon).", "r²SCAN+rVV10 single point with independent-particle optics (72 atoms, 36 k-points, 1 k-point for the optics, 91 empty bands): 78 s on 16 vCPUs (Intel Xeon).", "Together these used 77 vCPU-minutes."]}}